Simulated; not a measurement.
{"formula": "MnRu6Al5", "space_group": "Cmmm", "property": "relaxed structure and formation energy", "method": {"name": "r²SCAN", "program": "dft", "known_error": "On magnetic metals in our tests, it missed measured formation enthalpies by 0.08 eV per atom and volumes by 2% on average. Its competing phases and elements may have used any of our builds. Put on one zero, their energies agreed within 0.13 meV per atom in nine of ten, but about one magnetic run in fifty ended in another state."}, "notes": ["A learned potential took the relaxation's first steps, and DFT finished it. No distortion of lower symmetry was looked for, except any that an order of spins or orbitals brings, so the crystal may be unstable against one.", "The hull is built from a list of measured and predicted phases of these elements, in the same method. Most of those were relaxed by a learned potential and then loosely by DFT, which in a few left the potential's cell as it was.", "In our tests the cohesive energies of 22 transition metals missed by 0.4 eV per atom on average, and a compound carries its elements' errors in proportion.", "The states at the Fermi level are averaged over about 0.1 eV.", "A label such as Ru1 counts that element's sites, in the structure's order.", "The formation energy is relative to antiferromagnetic δ-Mn (lower in r²SCAN than its usual form), hcp Ru and fcc Al.", "Our list of phases has no other structure of this formula, so none was compared.", "r²SCAN can give a metal moments that are too large, or that the real one lacks, and can choose the wrong order."], "structure": {"cell": {"a": 4.211, "b": 12.643, "c": 5.963}, "sites": [["Mn", "2a", 0, 0, 0], ["Ru", "4l", 0, 0.5, 0.248], ["Ru", "8n", 0, 0.166, 0.2502], ["Al", "2d", 0, 0, 0.5], ["Al", "4i", 0, 0.3336, 0], ["Al", "4j", 0, 0.3347, 0.5]], "relaxed_in": "r²SCAN", "before_relaxation": {"source": "a calculated one from the Alexandria database", "space_group": "Cmmm", "cell": {"a": 4.239, "b": 12.717, "c": 6.011}, "sites": [["Mn", "2a", 0, 0, 0], ["Ru", "4l", 0, 0.5, 0.2478], ["Ru", "8n", 0, 0.1657, 0.2496], ["Al", "2d", 0, 0, 0.5], ["Al", "4i", 0, 0.334, 0], ["Al", "4j", 0, 0.3344, 0.5]]}}, "values": {"formation_energy_eV_per_atom": -0.641, "energy_above_hull_meV_per_atom": 3, "cohesive_energy_eV_per_atom": 5.55, "band_gap_eV": 0.0, "states_at_fermi_level_per_eV_per_atom": 0.67, "unenhanced_sommerfeld_coefficient_mJ_per_K2_per_mol_of_atoms": 1.57, "density_g_per_cm3": 8.33, "volume_Å3_per_atom": 13.23, "magnetic_order": "antiferromagnetic", "kind_of_order_is_decided_in_this_method": true, "net_moment_μB_per_formula_unit": 0.0, "dimensions_of_bonding": 3, "is_polar": false, "nearest_neighbours_Å": {"Mn–Ru": 2.57, "Ru–Al": 2.57}, "neighbours": {"Mn": "8 Ru at 2.57 Å and 6 Al at 2.98 Å", "Ru1": "6 Al (4 at 2.57 and 2 at 2.59 Å), 2 Mn at 2.57 Å and 6 Ru (1 at 2.96, 4 at 2.97 and 1 at 3.00 Å)", "Ru2": "7 Al at 2.57 to 2.60 Å, 1 Mn at 2.57 Å and 6 Ru (2 at 2.97, 2 at 2.98 and 2 at 2.99 Å)", "Al1": "8 Ru (4 at 2.57 and 4 at 2.59 Å), 4 Al at 2.97 Å and 2 Mn at 2.98 Å", "Al2": "8 Ru (2 at 2.57, 4 at 2.58 and 2 at 2.59 Å), 2 Mn at 2.98 Å and 4 Al at 2.98 Å", "Al3": "8 Ru (2 at 2.57, 4 at 2.58 and 2 at 2.60 Å) and 6 Al (2 at 2.97, 2 at 2.98 and 2 at 3.00 Å)"}, "lowest_mixture_of_other_formulas": [{"formula": "MnRu4Al3", "space_group": "P4/mmm", "share_of_atoms": 0.667, "formation_energy_eV_per_atom": -0.609, "structure_is_by_analogy": true}, {"formula": "RuAl", "space_group": "Pm-3m", "share_of_atoms": 0.333, "formation_energy_eV_per_atom": -0.712, "structure_is_from": "the Materials Project"}], "energy_above_that_mixture_meV_per_atom": 3}, "notes_on_the_results": {"notes": ["The relaxed crystal is itself among the listed phases, one from Alexandria."]}, "run_times": {"relaxation_and_ground_state": ["The learned potential PET-OMat, first guess at the structure, which DFT may not use (12 atoms): 11 s on 4 vCPUs (Intel Xeon).", "r²SCAN single point (12 atoms, 72 k-points, spin-polarised): 31 s on 4 vCPUs (Intel Xeon 6975P-C).", "r²SCAN relaxation, 2 runs (spin-polarised): 19 s (12 atoms, 270 k-points, 5 steps) and 50 s (24 atoms, 280 k-points, 4 steps) on 16 vCPUs.", "r²SCAN relaxation (12 atoms, 560 k-points, spin-polarised, 4 steps): 4 s on one H100 GPU.", "r²SCAN single point, 4 runs (24 atoms, spin-polarised): from 13 s (160 k-points, light settings) to 58 s (192 k-points, light settings) on 16 vCPUs, summing to 2.4 min.", "r²SCAN single point, 7 runs (spin-polarised): from 21 s (12 atoms, 384 k-points, light settings) to 77 s (24 atoms, 160 k-points, light settings) on 4 vCPUs (Intel Xeon), summing to 4.8 min.", "r²SCAN single point with band energies (24 atoms, 280 k-points, bands at 190 k-points, spin-polarised): 1.7 min on 16 vCPUs (AMD EPYC).", "Together these used 1.8 vCPU-hours and 4 s of an H100."]}}